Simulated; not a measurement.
{"conductor": "Mo3Si (A15)", "grain_boundary": "asymmetric 61.9° boundary (1 -5 5)/(-7 -1 1) (Σ17)", "series": ["Asymmetric high-angle grain boundaries in Mo3Si (A15)", "The asymmetric 61.9° boundary (1 -5 5)/(-7 -1 1) (Σ17) in cubic conductors"], "method_of_the_energies": "Plane-wave PAW DFT in our DFT code, at 0 K, without vibrations or spin–orbit coupling. The periodic cell has 376 atoms, and two boundaries about 16 Å apart, which an inversion makes alike. r²SCAN relaxed its atoms (to 0.015 eV/Å, on a coarser mesh, and without the program's test for saddles) and its third vector. The energies are single points on a mesh of 12 k-points in the whole zone, in a single layer along the normal, with a Gaussian smearing of 0.15 eV extrapolated to none, and with the search for lower electronic states on. Those in PBEsol and RPBE are on r²SCAN's structures, scaled evenly to each method's own bulk volume. The plane waves fade out smoothly around 450 eV in r²SCAN, 450 eV in PBEsol and 450 eV in RPBE. The boundary's energy is the excess over the perfect crystal, on the same k-points in the plane, so that much of their error cancels.", "method_of_the_resistance": "Landauer transmission at zero bias between two semi-infinite perfect crystals, from plane-wave PAW DFT in our DFT code, in r²SCAN, PBEsol and LAK (the meta-GGA of Lebeda, Aschebrock and Kümmel), all on one structure. The junction's potential comes from a slab of 541 atoms, with about 15 Å or more of each crystal, k-points that span 38 Å or more, a Gaussian smearing of 0.1 eV and no search for lower electronic states. Each crystal's potential comes from a bulk run of its own. The plane waves fade out smoothly around 450 eV in r²SCAN, 300 eV in PBEsol and 570 eV in LAK. The conductance per area, G, is averaged over the electrons' energies at 300 K, with the atoms at rest, and is summed over 30 inequivalent k-points in r²SCAN, on a fixed mesh of 14×4. With G₁ and G₂ the perfect crystals' ballistic conductances, the specific resistance is 1/G − (1/G₁ + 1/G₂)/2, a formula that takes the arriving electrons' directions to be randomised. 1 fΩ m² is 10⁻¹⁵ Ω m². The junction is one boundary of the periodic cell, cut midway to the next on each side, and not relaxed again. The program's second, refined self-consistent run was left out.", "structure_found_by": "Learned potentials only proposed the structures. 4 independent searches, and one more from their best, made 5,499 trials on the learned PET-MAD-XS, many with annealing, that varied the grains' slide and the boundary's number of atoms, and exchanged unlike atoms, at the crystal's own composition. The learned PET-MAD ranked the best, and another learned potential annealed the lowest again. r²SCAN relaxed 21 candidates, and this is the lowest that ended soundly, as the relaxation's mesh ranked them. No larger repeat was tried, and the search kept the boundary to a layer about 10 Å thick.", "tests": "These tests began from our usual meshes, which have a single layer of k-points along the normal. We tested one randomly drawn high-angle boundary in each of nine conductors, in r²SCAN. Grains about 1.7 times as thick changed the energy by at most 3%. Outside MoSi2, they changed the resistance by 4% in Cu and by under 2% in the rest. In six, 18 Å of each crystal in place of 11, and a finer sum over k-points, each changed the resistance by under 1%. MoSi2's changed by 7% with a longer slab and by 2% with a finer sum. Searches twice as long, from other seeds, changed the energy by at most 1.9% for eight boundaries in elemental metals and eight in compounds, but two of their resistances by 5 and 9%. For one boundary each in CoAl, RhAl, IrAl, NiSi and NiSi2, 22 Å of each crystal in place of 15 changed the resistance by at most 0.4%, though a crystal's potential had strayed by up to 0.5 eV. On 15 ordered grain boundaries in 11 conductors, 25 Å of each crystal in the slab changed the resistance by at most 0.5%. As a second code, SIESTA with TBtrans repeated 21 of our smaller general boundaries and faults in PBEsol, on the same structures and by the same formula. Of those, 9 had guests, and all were drawn at random. Our DFT code's whole resistance differed from SIESTA's by a median 0.9%, and by at most 19%.", "lab_check": "We found no usable measurement of the resistance of a boundary or fault in such a compound. On elemental metals' clean boundaries this method missed its lab check, as in earlier studies, since real polycrystals resisted up to several times as much. These energies haven't been compared with measurements.", "geometry": {"chosen": "At random, from the boundaries with unlike planes on the two sides that fit a small periodic cell, are turned by over 15° and lie over 10° from a symmetric one, leaving out those near Σ3 to Σ11. It stands for a general boundary, but isn't a draw from a real film's.", "lower grain": {"plane": "(1 -5 5)", "along_x": "[0 -1 -1]"}, "upper grain": {"plane": "(-7 -1 1)", "along_x": "[0 -1 -1]"}, "disorientation_deg": 61.9, "that_smallest_equivalent_rotation's_axis_from_the_boundary's_normal_deg": 37, "sigma": 17, "largest_strain_of_either_grain_in_the_plane_percent": 0.0, "r²SCAN_lattice_constants_A": [4.884, 4.884, 4.884]}, "doubts": ["Some of these results are doubtful; see the notes after them."], "energy_J_m2": {"r²SCAN": 1.84, "PBEsol": 1.85, "RPBE": 1.62}, "resistance": {"r²SCAN": {"specific_resistance_fOhm_m2": 1.75, "conductance_per_fOhm_m2": 0.3309, "perfect_crystal's_ballistic_conductance_per_fOhm_m2": {"lower grain": 0.77, "upper grain": 0.802}, "percent_of_channels_reflected": {"lower grain": 57.0, "upper grain": 58.7}, "percent_that_must_reflect_for_want_of_a_channel_at_the_same_wavevector_of_this_cell": {"lower grain": 9.0, "upper grain": 12.0}, "change_in_the_resistance_on_every_other_k_point_percent": -0.5}, "PBEsol": {"specific_resistance_fOhm_m2": 1.73, "conductance_per_fOhm_m2": 0.3316, "perfect_crystal's_ballistic_conductance_per_fOhm_m2": {"lower grain": 0.762, "upper grain": 0.793}, "percent_of_channels_reflected": {"lower grain": 56.5, "upper grain": 58.2}, "percent_that_must_reflect_for_want_of_a_channel_at_the_same_wavevector_of_this_cell": {"lower grain": 8.0, "upper grain": 12.0}, "change_in_the_resistance_on_every_other_k_point_percent": 0.7}, "LAK": {"specific_resistance_fOhm_m2": 1.78, "conductance_per_fOhm_m2": 0.329, "perfect_crystal's_ballistic_conductance_per_fOhm_m2": {"lower grain": 0.779, "upper grain": 0.811}, "percent_of_channels_reflected": {"lower grain": 57.7, "upper grain": 59.4}, "percent_that_must_reflect_for_want_of_a_channel_at_the_same_wavevector_of_this_cell": {"lower grain": 10.0, "upper grain": 14.0}, "change_in_the_resistance_on_every_other_k_point_percent": -2.9}}, "its_range_across_methods_as_percent_of_their_mean": 3.0, "resistivity_that_one_such_boundary_across_a_line_every_10_nm_would_add_uOhm_cm": {"r²SCAN": 17.5, "PBEsol": 17.3, "LAK": 17.8}, "resistance_over_that_of_a_wall_that_scatters_every_electron_at_random": {"r²SCAN": 1.4, "PBEsol": 1.3, "LAK": 1.4}, "copper_by_the_same_methods": {"of": "the same boundary", "specific_resistance_fOhm_m2": {"r²SCAN": 0.145, "PBEsol": 0.145, "LAK": 0.148}, "this_one's_over_that": {"r²SCAN": 12, "PBEsol": 12, "LAK": 12}}, "another_form_of_this_boundary": {"about": "In r²SCAN, the highest form on which one of the searches ended, as the relaxation's mesh ranked them.", "energy_J_m2": 1.93, "specific_resistance_fOhm_m2": 1.63}, "the_boundary": {"about": "In r²SCAN, against the perfect crystal with as many atoms. An atom is disturbed if its dozen or so nearest neighbours lie, as a root mean square, over 0.24 Å from their places on either side, where one of the wrong element counts as missing.", "repeat's_area_A2": 170.3, "excess_volume_A3_per_A2": 0.21, "disturbed_atoms_per_nm2": 37.0, "thickness_of_their_layer_A": 6.7, "change_in_pairs_within_3.61_A_per_nm2": {"Si–Si": 2.3, "Si–Mo": -14.1, "Mo–Mo": 0.0}, "shortest_distances_A": {"Si–Si": {"here": 2.64, "in_the_bulk": 4.23}, "Si–Mo": {"here": 2.36, "in_the_bulk": 2.73}, "Mo–Mo": {"here": 2.42, "in_the_bulk": 2.44}}, "roomiest_hole's_distance_to_its_atoms_A": {"here": 2.2, "in_the_bulk": 1.76}}, "structure": {"repeat_in_the_plane_A": [[6.9069, 0.0, 0.0], [3.4535, 24.6626, 0.0]], "lower_crystal": {"fills_the_heights_below_A": -0.086, "vectors_A": [[-6.9069, 0.0, 0.0], [-3.4535, -24.6626, 0.0], [0.0, 4.8358, 0.6839]], "atoms_A": [["Si", 1.727, 14.749, 0.342], ["Si", 5.18, 12.331, 0.0], ["Mo", 2.59, 12.452, -0.855], ["Mo", 0.863, 12.21, 0.855], ["Mo", 2.59, 15.112, -2.223], ["Mo", 4.317, 14.87, -0.513], ["Mo", 3.453, 15.716, 2.223], ["Mo", 3.453, 13.298, 1.881]]}, "atoms_between_A": [["Si", 5.18, 12.331, 0.0], ["Mo", 4.327, 19.714, 0.083], ["Mo", 3.451, 1.207, 0.194], ["Mo", 7.765, 7.359, 0.267], ["Si", 8.634, 14.764, 0.281], ["Mo", 9.503, 22.125, 0.467], ["Mo", 6.047, 9.774, 0.574], ["Mo", 3.442, 3.623, 0.582], ["Si", 5.185, 17.184, 0.591], ["Mo", 7.77, 12.211, 0.85], ["Mo", 4.322, 24.54, 0.853], ["Si", 8.643, 19.598, 0.939], ["Mo", 3.447, 6.032, 0.953], ["Mo", 6.039, 14.642, 1.134], ["Mo", 6.036, 2.294, 1.238], ["Mo", 3.453, 8.449, 1.275], ["Si", 5.192, 22.009, 1.312], ["Mo", 7.777, 17.064, 1.453], ["Mo", 3.454, 10.873, 1.563], ["Mo", 0.852, 4.71, 1.63], ["Si", 8.631, 24.424, 1.703], ["Mo", 6.051, 19.474, 1.805], ["Mo", 3.451, 13.307, 1.839], ["Mo", 6.037, 7.116, 1.992], ["Si", 1.716, 2.18, 2.094], ["Mo", 3.456, 15.733, 2.144], ["Mo", 7.772, 21.891, 2.187], ["Mo", 7.783, 9.529, 2.288], ["Mo", 3.466, 18.151, 2.475], ["Si", 5.161, 4.59, 2.495], ["Mo", 6.038, 11.965, 2.548], ["Mo", 6.045, 24.302, 2.57], ["Mo", 3.471, 20.563, 2.835], ["Mo", 7.762, 14.407, 2.838], ["Si", 1.73, 6.995, 2.856], ["Mo", 4.306, 2.06, 2.959], ["Si", 5.181, 9.414, 3.137], ["Mo", 6.044, 16.825, 3.167], ["Mo", 3.46, 22.971, 3.211], ["Mo", 2.568, 4.469, 3.357], ["Si", 1.72, 11.851, 3.394], ["Mo", 7.788, 19.243, 3.499], ["Mo", 6.899, 0.72, 3.588], ["Si", 5.174, 14.292, 3.684], ["Mo", 4.301, 6.872, 3.719], ["Mo", 6.036, 21.648, 3.873], ["Si", 8.648, 16.712, 3.998], ["Mo", 6.872, 3.139, 4.004], ["Mo", 2.609, 9.287, 4.012], ["Mo", 4.313, 11.747, 4.252], ["Mo", 7.803, 24.039, 4.263], ["Si", 5.196, 19.123, 4.377], ["Mo", 6.895, 5.54, 4.41], ["Mo", 2.586, 14.178, 4.522], ["Mo", 2.561, 1.808, 4.638], ["Mo", 6.93, 7.96, 4.725], ["Si", 8.673, 21.535, 4.751], ["Mo", 4.291, 16.592, 4.873], ["Mo", 6.921, 10.383, 4.956], ["Mo", 4.273, 4.233, 5.089], ["Si", 5.161, 23.908, 5.126], ["Mo", 2.668, 19.006, 5.186], ["Mo", 6.881, 12.838, 5.232], ["Mo", 2.559, 6.641, 5.482], ["Si", 5.121, 1.66, 5.51], ["Mo", 6.897, 15.262, 5.535], ["Mo", 4.297, 21.415, 5.653], ["Mo", 4.407, 9.057, 5.702], ["Mo", 6.947, 17.669, 5.85], ["Mo", 2.538, 11.513, 5.911], ["Si", 1.661, 4.119, 5.97], ["Mo", 9.591, 23.79, 5.993], ["Mo", 6.942, 20.081, 6.181], ["Mo", 4.324, 13.999, 6.243], ["Mo", 0.752, 1.507, 6.286], ["Si", 5.23, 6.511, 6.304], ["Mo", 6.901, 22.47, 6.594], ["Mo", 2.474, 16.37, 6.602], ["Si", 1.776, 8.972, 6.606], ["Si", 5.254, 11.418, 6.746], ["Mo", 6.015, 3.913, 6.802], ["Mo", 3.361, 0.218, 6.946], ["Mo", 4.455, 18.723, 6.977], ["Si", 8.545, 13.817, 6.995], ["Mo", 7.703, 6.415, 7.301], ["Si", 5.277, 16.32, 7.334], ["Mo", 3.379, 2.644, 7.414], ["Mo", 9.449, 21.162, 7.43], ["Si", 8.683, 18.813, 7.528], ["Mo", 6.213, 8.928, 7.567], ["Mo", 7.626, 11.314, 7.67], ["Mo", 3.348, 5.042, 7.9], ["Si", 5.337, 21.018, 8.048], ["Mo", 3.612, 7.458, 8.05], ["Mo", 5.856, 1.181, 8.088], ["Mo", 4.472, 23.484, 8.166], ["Mo", 3.671, 9.988, 8.201], ["Mo", 5.928, 13.836, 8.23], ["Si", 8.58, 23.441, 8.24], ["Mo", 3.533, 12.478, 8.309], ["Si", 1.591, 1.259, 8.554], ["Mo", 7.606, 15.835, 8.582], ["Mo", 0.826, 3.683, 8.589], ["Si", 3.357, 14.998, 8.614], ["Mo", 6.548, 18.555, 8.828], ["Mo", 5.741, 5.836, 8.993], ["Mo", 2.577, 17.401, 9.245], ["Mo", 5.031, 3.111, 9.484], ["Mo", 8.356, 13.249, 9.5], ["Mo", 4.084, 19.416, 9.558], ["Si", 6.892, 7.858, 9.732], ["Mo", 7.136, 22.11, 9.739], ["Si", 3.155, 21.839, 9.865], ["Mo", 3.477, 0.483, 9.867], ["Mo", 5.056, 16.485, 9.886], ["Mo", 2.424, 8.551, 9.984], ["Mo", 7.61, 10.316, 10.129], ["Mo", 1.655, 5.964, 10.154], ["Mo", 5.822, 11.939, 10.354], ["Si", 3.216, 11.155, 10.443], ["Mo", 9.226, 24.23, 10.467], ["Mo", 8.401, 19.842, 10.47], ["Mo", 0.495, 1.465, 10.681], ["Mo", 2.422, 3.153, 10.741], ["Mo", 4.135, 13.691, 10.781], ["Mo", 4.966, 9.213, 10.815], ["Si", 6.657, 14.586, 10.854], ["Si", 6.794, 4.091, 11.073], ["Mo", 4.992, 23.336, 11.09], ["Mo", 2.385, 15.394, 11.119], ["Mo", 4.124, 4.832, 11.297], ["Mo", 7.562, 17.109, 11.347], ["Si", 3.255, 17.94, 11.628], ["Mo", 5.828, 18.788, 11.675], ["Mo", 5.874, 6.486, 11.763], ["Mo", 8.414, 12.634, 11.835], ["Mo", 4.952, 2.071, 11.836], ["Si", 3.327, 7.309, 11.958], ["Mo", 4.084, 20.49, 12.019], ["Si", 6.665, 21.321, 12.124], ["Mo", 7.579, 8.162, 12.206], ["Mo", 9.229, 22.164, 12.329], ["Mo", 4.995, 16.029, 12.361], ["Mo", 2.401, 9.845, 12.558], ["Mo", 7.495, 23.886, 12.57], ["Si", 6.687, 10.67, 12.592], ["Mo", 1.549, 5.424, 12.648], ["Si", 6.689, 0.083, 12.827], ["Mo", 4.132, 11.534, 12.831], ["Mo", 2.37, 0.952, 12.854], ["Mo", 8.402, 19.416, 12.941], ["Mo", 5.861, 13.217, 13.114], ["Mo", 0.664, 2.658, 13.284], ["Si", 3.267, 14.078, 13.308], ["Mo", 5.002, 8.789, 13.398], ["Si", 3.239, 3.479, 13.434], ["Mo", 7.558, 14.928, 13.448], ["Mo", 4.948, 22.824, 13.546], ["Mo", 5.84, 4.321, 13.709], ["Mo", 2.378, 16.611, 13.763], ["Si", 6.7, 17.482, 13.89], ["Mo", 4.105, 18.326, 14.08], ["Mo", 4.119, 5.994, 14.114], ["Mo", 8.428, 12.127, 14.204], ["Mo", 4.956, 1.554, 14.276], ["Si", 6.699, 6.842, 14.327], ["Mo", 5.824, 20.023, 14.374], ["Mo", 2.398, 7.683, 14.501], ["Si", 3.229, 20.872, 14.519], ["Mo", 7.533, 21.726, 14.68], ["Mo", 4.979, 15.545, 14.79], ["Mo", 7.575, 9.376, 14.884], ["Mo", 9.264, 23.42, 14.98], ["Si", 3.282, 10.201, 15.058], ["Mo", 1.521, 4.916, 15.086], ["Si", 6.684, 24.284, 15.115], ["Mo", 5.857, 11.054, 15.198], ["Mo", 0.654, 0.467, 15.318], ["Mo", 8.417, 18.941, 15.391], ["Mo", 4.123, 12.753, 15.521], ["Si", 6.704, 13.606, 15.669], ["Mo", 2.384, 2.149, 15.681], ["Mo", 2.386, 14.451, 15.825], ["Mo", 4.996, 8.287, 15.865], ["Si", 6.691, 2.978, 15.881], ["Mo", 4.956, 22.35, 15.989], ["Mo", 4.108, 3.837, 16.081], ["Mo", 7.562, 16.154, 16.133], ["Si", 3.247, 17.002, 16.286]], "upper_crystal": {"fills_the_heights_above_A": 16.372, "vectors_A": [[-6.9069, 0.0, 0.0], [-3.4535, -24.6626, 0.0], [3.4535, 3.3851, 0.6839]], "atoms_A": [["Si", -0.207, 17.486, 13.892], ["Si", 3.247, 17.002, 16.286], ["Mo", 0.657, 16.156, 16.115], ["Mo", -1.07, 17.848, 16.457], ["Mo", 0.657, 14.947, 13.379], ["Mo", 2.383, 16.639, 13.721], ["Mo", 1.52, 19.42, 13.038], ["Mo", 1.52, 18.936, 15.431]]}}, "notes_on_the_results": {"doubts": ["In r²SCAN, PBEsol and LAK: a crystal's potential in the slab strays from its bulk's by over 0.15 eV somewhere, so the slab may be too short."]}, "run_times": ["r²SCAN relaxation of the bulk, in our DFT code (8 atoms): 11 s on one H100.", "search for the boundary's low forms, on the learned potentials PET-MAD-XS and PET-MAD, 5 runs: 8,765 to 8,850 s each on 32 vCPUs (AMD EPYC, Intel Xeon).", "anneals by molecular dynamics, and relaxations with a learned potential, and not DFT, 3 runs (360 to 384 atoms): 668 to 879 s each on one shared H100.", "r²SCAN relaxation of a form of the boundary, in our DFT code, 21 runs (352 to 384 atoms): 20 to 44 s each on one H100.", "r²SCAN single points of the grains' perfect crystals, in our DFT code, 2 runs (8 atoms): 8 to 21 s each on one H100.", "r²SCAN single point of the bicrystal, in our DFT code, 2 runs (352 to 376 atoms): 144 to 167 s each on one H100.", "PBEsol relaxation of the bulk, in our DFT code (8 atoms): 12 s on one H100.", "PBEsol single point of the bicrystal, in our DFT code (376 atoms): 95 s on one H100.", "PBEsol single points of the grains' perfect crystals, in our DFT code (8 atoms): 19 s on one H100.", "RPBE relaxation of the bulk, in our DFT code (8 atoms): 12 s on one H100.", "RPBE single point of the bicrystal, in our DFT code (376 atoms): 103 s on one H100.", "RPBE single points of the grains' perfect crystals, in our DFT code (8 atoms): 14 s on one H100.", "r²SCAN transmission in our DFT code, 2 runs (529 to 541 atoms): 1,004 to 1,029 s each on one H100.", "PBEsol transmission in our DFT code (541 atoms): 642 s on one H100.", "transmission in our DFT code, with no result as it ran out of memory: 174 s on one H100.", "LAK transmission in our DFT code, in which at least one calculation stopped for want of memory: 4 s on 32 vCPUs (Intel Xeon).", "LAK transmission in our DFT code (541 atoms): 1,978 s on one H100."]}